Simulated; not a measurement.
{"formula": "Pd12In3Al", "space_group": "P4/mmm", "property": "Bader charges", "method": {"name": "r²SCAN, with Bader's analysis of the density", "program": "our DFT code", "known_error": "In our tests on over 100 crystals, our DFT code's and VASP's mean charges of an element differed by 0.01 e in the median, and by about 0.3 e at most, in perchlorates, where our DFT code's match a calculation with all the electrons."}, "notes": ["Sites are numbered by element in the order of the structure's list, and are given only where an element's atoms differ by 0.05 e or more.", "A Bader charge is not an oxidation state: in a salt it's usually smaller, and in an alloy it also counts how the atoms share the space.", "Our own script averages the atoms' charges, and gives any maximum of the density on a bond between two like atoms of a non-metal or metalloid to those atoms.", "Electrons between the atoms, as in an electride, count as an atom's unless the density has a maximum there."], "values": {"mean_charges_e": {"Pd": -0.36, "In": 0.85, "Al": 1.77}, "charges_of_unlike_sites_e": {"Pd1": -0.29, "Pd2": -0.41, "Pd3": -0.3, "Pd4": -0.28, "Pd5": -0.47}, "mean_basin_volumes_Å3": {"Pd": 16.6, "In": 14.6, "Al": 7.2}}, "structure": {"cell": {"a": 3.981, "c": 15.769}, "sites": [["Pd", "1a", 0, 0, 0], ["Pd", "1b", 0, 0, 0.5], ["Pd", "2g", 0, 0, 0.2559], ["Pd", "4i", 0, 0.5, 0.1278], ["Pd", "4i", 0, 0.5, 0.3838], ["In", "1c", 0.5, 0.5, 0], ["In", "2h", 0.5, 0.5, 0.2547], ["Al", "1d", 0.5, 0.5, 0.5]], "relaxed_in": "r²SCAN", "starting_structure": "a calculated one from the Alexandria database"}, "ground_state": {"method": "r²SCAN", "program": "our DFT code", "energy_above_hull_meV_per_atom": 36, "magnetic_order": "none"}, "run_times": {"this_property": ["Our DFT code, r²SCAN single point with Bader charges (16 atoms, 864 k-points): 19 s on 16 vCPUs (AMD EPYC)."]}}